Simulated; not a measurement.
{"formula": "KLiHfF6", "space_group": "P-31c", "property": "lattice thermal conductivity", "of": {"temperature_K": 300}, "method": {"name": "the phonons' Boltzmann equation with three-phonon, four-phonon and isotope scattering, and wave-like tunnelling between branches, on forces from r²SCAN", "program": "The DFT code, phono3py 4.13 and FourPhonon 1.3, with our own scripts for the force constants", "known_error": "In our tests near 300 K, some in PBEsol, crystals that were too anharmonic for this method or had imaginary modes came out at 0.3 to 4 times the measured value."}, "notes": ["The crystal is taken as perfectly ordered, and any mixing of its elements on one kind of site, as in a solid solution, would usually lower the conductivity, and greatly if their masses differ widely.", "Wavevectors q are in the reciprocal axes of the conventional cell.", "The values leave out spin–orbit coupling.", "The remaining notes are on the crystal's structure and ground state.", "The gap of a halide in r²SCAN is typically 25 to 35% too narrow, by our tests."], "caution": "Some of these results are doubtful; see the notes after them.", "structure": {"cell": {"a": 5.361, "c": 11.434}, "sites": [["K", "2b", 0, 0, 0], ["Li", "2c", "1/3", "2/3", 0.25], ["Hf", "2d", "2/3", "1/3", 0.25], ["F", "12i", 0.0048, 0.3788, 0.6523]], "relaxed_in": "r²SCAN", "starting_structure": "a calculated one from the Alexandria database"}, "values": {"conductivity_W_per_m_K": null}, "ground_state": {"method": "r²SCAN", "program": "dft", "energy_above_hull_meV_per_atom": 31, "magnetic_order": "none"}, "notes_on_the_results": {"notes": ["The conductivity isn't settled, since at 300 K the calculated widths of its phonons are on average 11.2% of their frequencies, and we trust this perturbation theory only up to 8%. The fitted force constants give no imaginary phonon.", "The solution itself came to 1.01 W/(m K), as a mean over directions. That and the figures below may be far off, and count as no values. In our tests, crystals that were too anharmonic mostly came out at 0.4 to 0.9 times their measured conductivities, but CuI at 4 times. The force constants were fitted to the forces in 78 randomly displaced supercells, with Born charges found by perturbation theory with r²SCAN.", "By direction, the solution came to 1.14 W/(m K) in the plane of a and b, and 0.74 along c.", "The heat capacity is 2.24 MJ/(m³ K). In displacements as large as classical thermal motion's, the cubic forces are 22% of the harmonic ones. The strongest bonds set that figure, which says little of a loosely held atom. Over all the modes, most of which carry little heat, the phonons' widths are on average 11.2% of their frequencies. Four-phonon collisions make 20% of the scattering of those that carry the heat.", "Half of the heat is carried by phonons below 34 cm⁻¹, and nine tenths below 109, in a spectrum that reaches 592 and whose widest gap runs from 401 to 468. Half is carried by free paths of over 5.6 nm, in modes that hold 1.3% of the heat capacity. Half is carried by phonons that are faster than 1.7 km/s, and half by those that live longer than 3.6 ps. These medians follow whichever modes still carry the heat, so more scattering can raise them.", "By frequency, in steps of 25 cm⁻¹ from zero, the shares of the heat are 25, 48, 13, 3, 3, 2, 1, 1 and 1%, with 4% above 225. By branch, counted from the lowest at each wavevector, the first 6 carry 18, 23, 25, 7, 7 and 5%, and the other 48 together 15%.", "These are the 8 modes with the largest shares of the heat on this mesh of 405 wavevectors, each with its number of equivalent wavevectors, its frequency, speed and lifetime, and their joint share: branch 3 at q = (1/9, 0, 0), ×6, 29 cm⁻¹, 3.5 km/s, 9.4 ps, 7.6%; branch 2 at q = (1/9, 0, 1/5), ×12, 18 cm⁻¹, 2.2 km/s, 11 ps, 5.8%; branch 1 at q = (1/9, 0, 1/5), ×12, 16 cm⁻¹, 1.9 km/s, 12 ps, 4.6%; branch 3 at q = (1/9, 0, 1/5), ×12, 34 cm⁻¹, 3.2 km/s, 4.2 ps, 4.5%; branch 2 at q = (1/9, 0, 0), ×6, 19 cm⁻¹, 2.3 km/s, 9.2 ps, 3.1%; branch 3 at q = (0, 0, 1/5), ×2, 17 cm⁻¹, 2.8 km/s, 22 ps, 2.7%; branch 1 at q = (1/9, 0, 0), ×6, 11 cm⁻¹, 1.2 km/s, 20 ps, 1.9%; branch 2 at q = (1/9, 0, 2/5), ×12, 26 cm⁻¹, 2.0 km/s, 5.3 ps, 1.7%. The modes nearest Γ also stand for the longer waves that the mesh misses, so their shares, and those of the lowest frequencies, depend on the mesh. The four-phonon rates are sampled at random, so the lifetime and share of a mode that is scattered mostly that way can be far off.", "It would be 18% higher without four-phonon scattering, the same with one isotope of each element, and the same by relaxation times. Tunnelling between modes gives 35% of it, or 0.36 W/(m K), which is left out of the shares of the heat above. Our own correction for the longest sound waves, which phono3py's mesh samples poorly, gives 9% of the conductivity. In grains of 100 nm, whose walls scatter every phonon, it is 0.93 W/(m K), or 92% as much. That includes 0.36 W/(m K) of tunnelling, which was calculated again with the walls' scattering added to the modes' widths. Of the heat in those grains, tunnelling aside, half is carried below 37 cm⁻¹ and nine tenths below 119, and the lowest three branches carry 62%. With tunnelling, the conductivity within such a grain is 1.06 W/(m K) along a, 1.06 along b and 0.68 along c. Tunnelling isn't calculated again for the mean values without four-phonon scattering and with one isotope of each element, but is held at 0.36 W/(m K).", "By the fitted force constants, the lowest optical mode at Γ is 38 cm⁻¹, moving the atoms mostly perpendicular to c, with 59% of its kinetic energy on Hf and 39% on F; and the lowest mode of the waves that double the cell, at A, is 26 cm⁻¹, moving the atoms mostly perpendicular to c, with 55% of its kinetic energy on Hf and 36% on F. Under 40 cm⁻¹ the fit can be off by tens of cm⁻¹, and can hide a weak instability. A mode can be low because its atoms are heavy, so these shares needn't show which atom is held most loosely.", "At 300 K its phonons are strongly damped. Heat then also shifts their frequencies, which is left out, and can change the value by a third or more.", "A separate calculation of its harmonic spectrum, by frozen waves, found no imaginary mode at its own wavevectors."]}, "run_times": {"this_property": ["Drawing of randomly displaced supercells: 1 s on 4 vCPUs (AMD EPYC).", "r²SCAN single point, 62 runs: from 9 s (90 atoms, 2 k-points) to 41 s (90 atoms, 6 k-points) on 16 vCPUs (Intel Xeon), summing to 18 min.", "r²SCAN single point, 20 runs: from 16 s (54 atoms, 4 k-points) to 40 s (72 atoms, 3 k-points) on 4 vCPUs (Intel Xeon), summing to 8.7 min.", "r²SCAN DFPT permittivity and Born charges with their ground state (18 atoms, 48 k-points, further k-points of its own for the field's response): 11 s on 16 vCPUs (Intel Xeon).", "phono3py and FourPhonon, phonon Boltzmann transport with three-phonon scattering and randomly sampled four-phonon processes, after a fit of force constants to given forces (18 atoms, 405 three-phonon q-points): 2.8 min on 16 vCPUs (AMD EPYC).", "Together these used 6.2 vCPU-hours."]}}